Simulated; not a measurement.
{"formula": "CaTe", "space_group": "Fm-3m", "property": "relaxed structure and ground state", "method": {"name": "optB88-vdW", "program": "VASP 6.6.1", "in_general": "The crystal is relaxed with density functional theory in VASP, a plane-wave PAW code, using optB88-vdW, a nonlocal van der Waals functional, with spin. DFT starts from a learned potential's guess (PET-MAD or PET-OMat) where that lies near the starting structure, and from the starting structure too where the guess goes far. A few collinear magnetic orders are tried wherever a moment survives, and the relaxation keeps the starting symmetry unless such an order lowers it. All this is at 0 K, for perfectly ordered crystals, without zero-point energy, spin–orbit coupling or a Hubbard U. VASP gives the energies, forces and stresses, and our own optimiser moves the atoms and the cell, with the stress corrected for the finite cutoff.", "caveats": ["Spin–orbit coupling, which is left out, may narrow this gap. In our tests on 257 tellurides, pooled over methods from PBE and r²SCAN to hybrids and G₀W₀, it took 0.2 eV off the gap in the median, and up to 0.6."]}, "structure": {"cell": {"a": 6.356}, "sites": [["Ca", "4a", 0, 0, 0], ["Te", "4b", 0.5, 0.5, 0.5]], "relaxed_in": "optB88-vdW", "starting_structure": "a measured one from the Crystallography Open Database", "before_relaxation": {"space_group": "Fm-3m", "cell": {"a": 6.345}, "sites": [["Ca", "4a", 0, 0, 0], ["Te", "4b", 0.5, 0.5, 0.5]]}}, "values": {"volume_Å3_per_atom": 32.09, "density_g_per_cm3": 4.34, "formation_energy_eV_per_atom": -1.773, "band_gap_eV": 1.56, "least_direct_gap_eV": 2.64, "magnetic_order": "none"}, "measured": ["Measured at an unlisted temperature: a = 6.345 Å (Wyckoff, Crystal Structures, volume 1, 1963; COD 9008608). The relaxed volume is 0.5% larger."], "notes_on_the_results": {"notes": ["Relaxed CaTe: space group Fm-3m, 2 atoms in the primitive cell, 32.09 Å³ per atom, 4.34 g/cm³", "Neighbours: Ca has 6 Te at 3.18 Å [CaTe₆ octahedron]. Te has 6 Ca at 3.18 Å.", "Formation energy: −1.773 eV per atom, from fcc Ca (space group Fm-3m) and trigonal Te (space group P3_121).", "Magnetism: no moments survive from a start with parallel spins.", "Band gap (optB88-vdW): 1.56 eV, indirect, from Γ to X. The least direct gap is 2.64 eV, at X. Spin–orbit coupling, which is left out, may narrow this gap. In our tests on 257 tellurides, pooled over methods from PBE and r²SCAN to hybrids and G₀W₀, it took 0.2 eV off the gap in the median, and up to 0.6."]}, "run_times": {"this_calculation": ["VASP, optB88-vdW single point, 2 runs (2 atoms): 9 s (4×4×4 k-mesh, spin-polarised, light settings) and 16 s (7×7×7 k-mesh) on 16 vCPUs.", "The learned potential PET-OMat, finite-difference Hessian to precondition DFT's relaxation (2 atoms): 9 s on 4 vCPUs (AMD EPYC).", "VASP, optB88-vdW relaxation (2 atoms, 4×4×4 k-mesh, 3 steps): 31 s on 16 vCPUs (AMD EPYC).", "VASP, optB88-vdW single point with band energies (2 atoms, 5×5×5 k-mesh, bands at 91 k-points): 34 s on 16 vCPUs (Intel Xeon).", "Together these used 25 vCPU-minutes."]}}